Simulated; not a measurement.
{"formula": "PbZrO3", "space_group": "Pbam", "property": "core-level binding energy in X-ray photoemission", "of": {"line": "Pb 4f7/2"}, "method": {"name": "HSE06 without the valence electrons' spin–orbit coupling, with a core electron taken out of one atom in a supercell of 80 atoms, and the valence electrons relaxed (ΔSCF)", "program": "dft", "known_error": "In our tests without moments, this calculation in HSE06 put 15 measured lines of elements past Ti too low by 0.4 to 2.8 eV, so only differences between one element's crystals should be set against measurements."}, "notes": ["The hole leaves the supercell charged. The DFT code adds 0.34 eV for its periodic images, with the electrons' permittivity of 5.5 to 5.8 that it gives in r²SCAN.", "Counted from the valence band's top, an energy tells as much of that top as of the atom's charge, and a spectrum that is counted from the Fermi level would lie higher.", "The sites of Pb are numbered as the structure lists them, and a value without a site is the mean over its atoms.", "The energies are the calculation's own, with no measured line to set their scale. In the supercell, the DFT code's search for a lower state of the electrons was off. Satellites, vibrations and surfaces are left out.", "The remaining notes are on the crystal's structure and ground state.", "The gap in r²SCAN is typically 20 to 30% too narrow, by our tests.", "With spin–orbit coupling a gap in r²SCAN is usually too narrow, so it needn't be nearer the real one than the gap without."], "caution": "The crystal's structure or ground state is in some doubt; see the notes after the results.", "structure": {"cell": {"a": 5.917, "b": 11.825, "c": 8.221}, "sites": [["Pb", "4g", 0.2027, 0.1302, 0], ["Pb", "4h", 0.1936, 0.1243, 0.5], ["Zr", "8i", 0.2397, 0.3762, 0.2504], ["O", "4e", 0, 0, 0.2964], ["O", "4f", 0, 0.5, 0.269], ["O", "4g", 0.1987, 0.9031, 0], ["O", "4h", 0.2233, 0.8444, 0.5], ["O", "8i", 0.0328, 0.2383, 0.2205]], "relaxed_in": "r²SCAN", "starting_structure": "a measured one from the Crystallography Open Database"}, "values": {"binding_energy_from_the_valence_band_top_eV": 134.94, "binding_energy_from_the_valence_band_top_by_site_eV": {"Pb1": 134.93, "Pb2": 134.94}, "counted_from": "the valence band's top"}, "ground_state": {"method": "r²SCAN", "program": "dft", "energy_above_hull_meV_per_atom": 34, "magnetic_order": "none"}, "notes_on_the_results": {"notes": ["The same calculation in plain r²SCAN gives a mean of 136.53 eV. Part of that difference is the core's own, and alike in all of the element's crystals.", "The remaining notes are on the crystal's structure and ground state.", "The ground state's band edges weren't searched for again with spin–orbit coupling, so its gap with that may be too wide."]}, "run_times": {"this_property": ["HSE06 single point (40 atoms, 8 k-points): 32 s on 16 vCPUs (AMD EPYC).", "r²SCAN DFPT permittivity and Born charges with their ground state (40 atoms, 16 k-points, 16-point k-mesh for the density and further k-points of its own for the field's response): 35 s on 16 vCPUs (AMD EPYC).", "pydefect, image-charge correction: 2 s on 4 vCPUs (AMD EPYC).", "HSE06 ΔSCF core-level binding energy from a ground state and a spin-polarised core-hole run, 2 runs (80 atoms, 4 k-points): 13 to 14 min each on 32 vCPUs (AMD EPYC).", "r²SCAN single point (40 atoms, 8 k-points): 11 s on 4 vCPUs (AMD EPYC).", "r²SCAN ΔSCF core-level binding energy from a ground state and a spin-polarised core-hole run, 2 runs (80 atoms, 4 k-points): 56 to 65 s each on 16 vCPUs (AMD EPYC).", "Together these used 15 vCPU-hours."]}}